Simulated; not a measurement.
{"formula": "NpSCl", "space_group": "Pmmn", "property": "refractive index and optical absorption", "method": {"name": "r²SCAN+rVV10 by independent particles, moved to HSE06's gap, without excitons, local fields, phonons or spin–orbit coupling", "program": "dft", "known_error": "We have no test on magnets, and in our tests on 54 other crystals with direct gaps over 1.2 eV, it missed the refractive index measured below the gap by 3% on average."}, "notes": ["In a magnet one shift for all transitions is crude, and those within an ion's own shell, which colour many such crystals, are missing. Its magnetic order, with its orbitals, has less symmetry than the given structure, and so adds to any difference between polarisations. Domains, or warmth, would average that part out. With Np, spin–orbit coupling could lower the edge by anything from almost nothing to about 1.2 eV, and no value from this spectrum is corrected for that. If p, d or f levels of Np form a band edge, spin–orbit coupling mixes them, which can brighten a weak or forbidden transition, though not one that parity forbids, and can shrink the spread between polarisations. r²SCAN+rVV10 misplaces the f levels of Np, so the transitions from or to them are unreliable.", "Spin–orbit coupling, which is left out, splits a partly filled f shell, and may change the gap and this spectrum markedly.", "The onsets share the error of HSE06's gap. We have no test on such magnets, and in our tests on four magnetic dioxides of actinides HSE06 missed the measured gap by 0.3 eV on average.", "The remaining notes are on the crystal's structure and ground state.", "A partly filled 5f shell has several states in r²SCAN, and a calculation can end in one that is up to 0.1 eV per atom above the lowest, with another gap and another ranking of the magnetic orders.", "The ground state's moments on neptunium are the spins alone, without the orbital moments that spin–orbit coupling brings. The real moments on neptunium, and their order, may be quite different, or they may vanish.", "r²SCAN puts the filled 5f levels of neptunium too high and the empty ones too low, so the real gap may be much wider than r²SCAN's.", "With spin–orbit coupling a gap in r²SCAN+rVV10 is usually too narrow, so it needn't be nearer the real one than the gap without.", "r²SCAN+rVV10 can choose the wrong magnetic order, or give one to a crystal that really has none."], "caution": "Some of these results are doubtful; see the notes after them.", "structure": {"origin_choice": 2, "cell": {"a": 4.726, "b": 4.772, "c": 6.794}, "sites": [["Np", "2a", 0.25, 0.25, 0.2166], ["S", "2b", 0.25, 0.75, 0.0073], ["Cl", "2b", 0.25, 0.75, 0.5124]], "relaxed_in": "r²SCAN+rVV10", "starting_structure": "a calculated one from the Alexandria database"}, "values": {"refractive_index_at_long_wavelengths": 2.25, "electronic_permittivity": 5.06, "refractive_index_at_589_nm": 2.35, "refractive_index_at_589_nm_by_polarisation": {"along a": 2.4, "along b": 2.38, "along c": 2.28}, "birefringence_at_long_wavelengths": 0.085, "birefringence_at_589_nm": 0.117, "abbe_number": 14, "onset_of_direct_absorption_at_1_per_μm_eV": 3.07, "onset_above_band_gap_eV": 0.21, "onset_of_direct_absorption_at_10_per_μm_eV": 3.53, "direct_absorption_at_589_nm_per_μm": 0, "efficiency_of_an_ideal_solar_cell_0.5_μm_thick_by_direct_absorption_percent": 3.5}, "ground_state": {"method": "r²SCAN+rVV10", "program": "dft", "energy_above_hull_meV_per_atom": 69, "magnetic_order": "antiferromagnetic"}, "notes_on_the_results": {"notes": ["Every transition is moved up by 1.46 eV, which makes the least direct gap 3.05 eV, as in HSE06. The band gap in HSE06 is 2.86 eV, and without phonons nothing is absorbed between the two.", "The transition across r²SCAN+rVV10's least direct gap is forbidden or nearly so: its Kane energy 2|p|²/m is under 0.01 eV. No transition at that point up to 3.0 eV higher has a mean Kane energy of 1 eV.", "Some polarisation reaches 1 per μm at 3.07 eV, and at 3.15 eV all of them do, a spread of 0.08 eV. By axis, it is first reached at 3.07 eV along a, 3.07 eV along b and 3.15 eV along c.", "Up to 10 eV, the mean ε₂, smoothed by 0.1 eV, has peaks of 2.9 at 4.1 eV and 7.1 at 9.3 eV.", "Sunlight (AM1.5G) offers 2.7 mA/cm² above the band gap of 2.86 eV, of which a film 500 nm thick on a mirror, with no reflection at its front, absorbs 1.5 by direct transitions. With only the radiative loss of a perfect absorber with that gap, a film's efficiency would be 3.5%.", "The order of its spins splits polarisations that the given structure makes alike, so the spread of the onsets is unsure, and the birefringence may owe something to that order.", "The remaining notes are on the crystal's structure and ground state.", "The crystal's relaxation moved far from the starting structure.", "The crystal's strongest bonds, judged by their lengths, formed layers before its relaxation, and now form a three-dimensional network.", "In its magnetic order, a distortion shifts atoms by up to 0.01 Å, which is averaged out in the structure that is given."]}, "run_times": {"this_property": ["HSE06 single point with band energies, 2 runs (12 atoms, 45 k-points, bands at 9 k-points, spin-polarised): 13 to 15 min each on 16 vCPUs (Intel Xeon).", "PBEsol+U single point, 2 runs (12 atoms, 12 k-points, spin-polarised): 16 s to 3.8 min each on 4 vCPUs (Intel Xeon).", "PBEsol+U search for the lowest filling of the orbitals (12 atoms, 12 k-points, spin-polarised, light settings): 2.0 min on 4 vCPUs (Intel Xeon).", "r²SCAN+rVV10 single point with independent-particle optics, 2 runs (12 atoms, 120 k-points, spin-polarised): 4.9 min (1 k-point for the optics, 70 empty bands) and 12 min (104 empty bands, k·p interpolation between the k-points) on 16 vCPUs (Intel Xeon).", "Together these used 12 vCPU-hours."]}}